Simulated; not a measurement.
{"series": "Permittivity and gap: anatase TiO₂ with n times 1 Be for Ti and 1 O vacancy, in the lowest arrangement found, stress-free", "what_changes": "the share", "about": "These values are gathered from the members' own records, and the series may have further members that aren't given here. A pair of members is compared in the methods that have both. The methods disagree on it if two put it in opposite orders, each by more than any stated margin, and it's otherwise too close to tell if one is within that margin. Signs are counted likewise. A percentage is null where the mean size is within the margin. Agreement between methods doesn't show that they're right.", "quantities": [{"quantity": "1000 over the mean static permittivity", "methods_and_checks": [{"for": ["n = 0"], "about": "DFT in VASP at 0 K, in small ordered cells, from structures that the learned potential PET-MAD proposed. Each functional has its own relaxations. A ferroelectric cell's permittivity is that of one frozen domain. So a dopant or strain that makes it more polar can lower it here, and yet raise it at room temperature, by bringing the Curie point nearer. No such permittivity has a check against measurements. Of the checks against measurements that bear on such cells, r²SCAN+rVV10 passed 1 and missed 2, as the members' records say."}, {"for": ["n = 1 in 16 formula units, Ti₁₅BeO₃₁", "n = 1 in 12 formula units, Ti₁₁BeO₂₃", "n = 1 in 8 formula units, Ti₇BeO₁₅"], "about": "DFT in VASP at 0 K, in small ordered cells, from structures that the learned potential PET-MAD proposed. Each functional has its own relaxations. A ferroelectric cell's permittivity is that of one frozen domain. So a dopant or strain that makes it more polar can lower it here, and yet raise it at room temperature, by bringing the Curie point nearer. No such permittivity has a check against measurements. Of the checks against measurements that bear on such cells, r²SCAN+rVV10 passed 1 and missed 3, as the members' records say. It missed the check of changes with doping and alloying. A doped cell is one arrangement in one shape of cell, either of which can decide the sign of a change."}], "members": [{"member": "n = 0", "r²SCAN+rVV10": 21.0, "PBEsol": 19.3, "LDA": 22.4}, {"member": "n = 1 in 16 formula units, Ti₁₅BeO₃₁", "note": "By formal charges, its ions' shifts give a polarisation in µC/cm² of 6.2 in r²SCAN+rVV10, 6.6 in PBEsol and 6 in the LDA. Its own record lists a doubt.", "r²SCAN+rVV10": 26.1, "PBEsol": 24.0, "LDA": 28.0}, {"member": "n = 1 in 12 formula units, Ti₁₁BeO₂₃", "note": "By formal charges, its ions' shifts give a polarisation in µC/cm² of 8.4 in r²SCAN+rVV10, 9 in PBEsol and 8.2 in the LDA.", "r²SCAN+rVV10": 29.0, "PBEsol": 26.4, "LDA": 31.7}, {"member": "n = 1 in 8 formula units, Ti₇BeO₁₅", "note": "The anatase cell is at the edge of what counts as that phase, since in r²SCAN+rVV10, PBEsol and the LDA its bonds or its shape have changed by more than the search itself allowed. Its own record lists a doubt.", "r²SCAN+rVV10": 35.1, "PBEsol": 34.6, "LDA": 35.9}], "agreement": {"margin": 0.5, "all methods": {"on_each_member's_sign": {"agree": 4, "disagree": 0}, "on_each_pair's_order": {"agree": 6, "disagree": 0}}, "PBEsol against r²SCAN+rVV10": {"on_each_member's_sign": {"agree": 4, "disagree": 0}, "on_each_pair's_order": {"agree": 6, "disagree": 0}, "mean_difference": -1.73, "mean_absolute_difference_as_percent_of_the_mean_size": 6.2, "mean_absolute_difference_in_changes_between_members_as_percent_of_their_mean_size": 14.8}, "LDA against r²SCAN+rVV10": {"on_each_member's_sign": {"agree": 4, "disagree": 0}, "on_each_pair's_order": {"agree": 6, "disagree": 0}, "mean_difference": 1.7, "mean_absolute_difference_as_percent_of_the_mean_size": 6.1, "mean_absolute_difference_in_changes_between_members_as_percent_of_their_mean_size": 13.7}}}, {"quantity": "the permittivity between fields of ±1 MV/cm along the most polarisable axis", "methods_and_checks": [{"for": ["n = 0"], "about": "DFT in VASP at 0 K, in small ordered cells, from structures that the learned potential PET-MAD proposed. Each functional has its own relaxations. Of the checks against measurements that bear on such cells, r²SCAN+rVV10 passed none and missed 1, as the members' records say."}, {"for": ["n = 1 in 16 formula units, Ti₁₅BeO₃₁", "n = 1 in 12 formula units, Ti₁₁BeO₂₃", "n = 1 in 8 formula units, Ti₇BeO₁₅"], "about": "DFT in VASP at 0 K, in small ordered cells, from structures that the learned potential PET-MAD proposed. Each functional has its own relaxations. Of the checks against measurements that bear on such cells, r²SCAN+rVV10 passed none and missed 1, as the members' records say. A doped cell is one arrangement in one shape of cell, either of which can decide the sign of a change."}], "members": [{"member": "n = 0", "r²SCAN+rVV10": 57.3, "PBEsol": 62.6, "LDA": 53.1}, {"member": "n = 1 in 16 formula units, Ti₁₅BeO₃₁", "note": "Its own record lists a doubt.", "r²SCAN+rVV10": 46.4, "PBEsol": 51.9, "LDA": 42.3}, {"member": "n = 1 in 12 formula units, Ti₁₁BeO₂₃", "r²SCAN+rVV10": 43.9, "PBEsol": 48.1, "LDA": 38.1}, {"member": "n = 1 in 8 formula units, Ti₇BeO₁₅", "note": "The anatase cell is at the edge of what counts as that phase, since in r²SCAN+rVV10, PBEsol and the LDA its bonds or its shape have changed by more than the search itself allowed. Its own record lists a doubt.", "r²SCAN+rVV10": 32.0, "PBEsol": 32.2, "LDA": 30.2}], "agreement": {"margin": 1.6, "all methods": {"on_each_member's_sign": {"agree": 4, "disagree": 0}, "on_each_pair's_order": {"agree": 6, "disagree": 0}}, "PBEsol against r²SCAN+rVV10": {"on_each_member's_sign": {"agree": 4, "disagree": 0}, "on_each_pair's_order": {"agree": 6, "disagree": 0}, "mean_difference": 3.8, "mean_absolute_difference_as_percent_of_the_mean_size": 8.5, "mean_absolute_difference_in_changes_between_members_as_percent_of_their_mean_size": 21.7}, "LDA against r²SCAN+rVV10": {"on_each_member's_sign": {"agree": 4, "disagree": 0}, "on_each_pair's_order": {"agree": 6, "disagree": 0}, "mean_difference": -3.97, "mean_absolute_difference_as_percent_of_the_mean_size": 8.9, "mean_absolute_difference_in_changes_between_members_as_percent_of_their_mean_size": 15.4}}}, {"quantity": "the gap, in eV", "methods_and_checks": [{"for": ["n = 0"], "about": "DFT in VASP at 0 K, in small ordered cells, from structures that the learned potential PET-MAD proposed. Each functional has its own relaxations, but for the hybrids and any G₀W₀, which are on the r²SCAN+rVV10 structures. Of the checks against measurements that bear on such cells, HSE06 passed 1 and missed none, as the members' records say."}, {"for": ["n = 1 in 16 formula units, Ti₁₅BeO₃₁", "n = 1 in 12 formula units, Ti₁₁BeO₂₃", "n = 1 in 8 formula units, Ti₇BeO₁₅"], "about": "DFT in VASP at 0 K, in small ordered cells, from structures that the learned potential PET-MAD proposed. Each functional has its own relaxations, but for the hybrids and any G₀W₀, which are on the r²SCAN+rVV10 structures. Of the checks against measurements that bear on such cells, HSE06 passed 1 and missed none, as the members' records say. A doped cell is one arrangement in one shape of cell, either of which can decide the sign of a change."}], "members": [{"member": "n = 0", "r²SCAN+rVV10": 2.55, "PBEsol": 2.14, "LDA": 2.11, "HSE06": 3.69, "dielectric-dependent hybrid": 3.5, "G₀W₀": 3.91}, {"member": "n = 1 in 16 formula units, Ti₁₅BeO₃₁", "note": "Its own record lists a doubt.", "r²SCAN+rVV10": 2.7, "PBEsol": 2.3, "LDA": 2.26, "HSE06": 3.85, "dielectric-dependent hybrid": 3.78}, {"member": "n = 1 in 12 formula units, Ti₁₁BeO₂₃", "r²SCAN+rVV10": 2.99, "PBEsol": 2.57, "LDA": 2.58, "HSE06": 4.17, "dielectric-dependent hybrid": 4.14}, {"member": "n = 1 in 8 formula units, Ti₇BeO₁₅", "note": "The anatase cell is at the edge of what counts as that phase, since in r²SCAN+rVV10, PBEsol and the LDA its bonds or its shape have changed by more than the search itself allowed. Its own record lists a doubt.", "r²SCAN+rVV10": 2.97, "PBEsol": 2.61, "LDA": 2.53, "HSE06": 4.18, "dielectric-dependent hybrid": 4.03}], "agreement": {"margin": 0.02, "all methods": {"on_each_member's_sign": {"agree": 4, "disagree": 0}, "on_each_pair's_order": {"agree": 5, "disagree": 1}}, "PBEsol against r²SCAN+rVV10": {"on_each_member's_sign": {"agree": 4, "disagree": 0}, "on_each_pair's_order": {"agree": 5, "disagree": 0, "too_close_to_tell": 1}, "mean_difference": -0.398, "mean_absolute_difference_as_percent_of_the_mean_size": 14.2, "mean_absolute_difference_in_changes_between_members_as_percent_of_their_mean_size": 11.9}, "LDA against r²SCAN+rVV10": {"on_each_member's_sign": {"agree": 4, "disagree": 0}, "on_each_pair's_order": {"agree": 5, "disagree": 0, "too_close_to_tell": 1}, "mean_difference": -0.433, "mean_absolute_difference_as_percent_of_the_mean_size": 15.4, "mean_absolute_difference_in_changes_between_members_as_percent_of_their_mean_size": 5.7}, "HSE06 against r²SCAN+rVV10": {"on_each_member's_sign": {"agree": 4, "disagree": 0}, "on_each_pair's_order": {"agree": 5, "disagree": 0, "too_close_to_tell": 1}, "mean_difference": 1.17, "mean_absolute_difference_as_percent_of_the_mean_size": 41.7, "mean_absolute_difference_in_changes_between_members_as_percent_of_their_mean_size": 15.1}, "dielectric-dependent hybrid against r²SCAN+rVV10": {"on_each_member's_sign": {"agree": 4, "disagree": 0}, "on_each_pair's_order": {"agree": 5, "disagree": 0, "too_close_to_tell": 1}, "mean_difference": 1.06, "mean_absolute_difference_as_percent_of_the_mean_size": 37.8, "mean_absolute_difference_in_changes_between_members_as_percent_of_their_mean_size": 39.0}}}]}